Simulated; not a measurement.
{"formula": "WMo2Cr3", "space_group": "Cmmm", "property": "electric field gradients and quadrupole couplings", "method": {"name": "r²SCAN", "program": "dft", "known_error": "In our tests on 74 crystals, none a known magnet or with a U, 83 quadrupole couplings lay typically 10% from the measured ones, but small ones can be far off, and in four salts with nearly degenerate d orbitals Fe's Mössbauer splittings were mostly 1.6 to 3 times too large."}, "notes": ["The gradients are for atoms at rest. Vzz is the tensor's principal value of largest size. A coupling is the size of eQVzz/h, for the isotope's tabulated quadrupole moment Q (Stone, IAEA, INDC(NDS)-0833, 2021). A site's number counts its element's sites in the structure's order.", "Spin–orbit coupling is left out, which can move the gradients at and beside W. In our tests it moved some heavy elements' by next to nothing, and Bi's in Bi₂Se₃ by over half.", "We haven't compared a gradient at W with measurement, so the known error doesn't cover it.", "The gradients are those of the magnetic state, whose order, uneven filling of the orbitals or slight distortion can give a site a gradient or an asymmetry that the structure's symmetry forbids. Where it makes a site's atoms differ, the largest is given. An NQR line leaves out the hyperfine field of that order, which would split it.", "The remaining notes are on the crystal's structure and ground state.", "r²SCAN puts the magnetic metals Cr, Fe and Co too low in energy beside many of their compounds, so one that has been made can seem unstable, most of all where that element is among its competing phases."], "caution": "Some of these results are doubtful; see the notes after them.", "values": {"sites": {"W": {"Vzz_1e21_V_per_m2": -1.61, "asymmetry": 0.27}, "Mo": {"Vzz_1e21_V_per_m2": 0.32, "asymmetry": 0.23, "isotope": "95Mo", "quadrupole_coupling_size_MHz": 0.171, "highest_NQR_line_MHz": 0.051}, "Cr1": {"Vzz_1e21_V_per_m2": 0.8, "asymmetry": 0.97, "Vzz_axis": "along b", "isotope": "53Cr", "quadrupole_coupling_size_MHz": 2.9, "highest_NQR_line_MHz": 1.66}, "Cr2": {"Vzz_1e21_V_per_m2": 0.41, "asymmetry": 0.78, "Vzz_axis": "along a", "isotope": "53Cr", "quadrupole_coupling_size_MHz": 1.48, "highest_NQR_line_MHz": 0.812}}}, "structure": {"cell": {"a": 4.258, "b": 12.772, "c": 3.009}, "sites": [["W", "2a", 0, 0, 0], ["Mo", "4i", 0, 0.3335, 0], ["Cr", "2c", 0.5, 0, 0.5], ["Cr", "4j", 0, 0.1669, 0.5]], "relaxed_in": "r²SCAN", "starting_structure": "a calculated one from the Alexandria database"}, "ground_state": {"method": "r²SCAN", "program": "dft", "energy_above_hull_meV_per_atom": 171, "magnetic_order": "ferrimagnetic"}, "notes_on_the_results": {"notes": ["By Löwdin's projections, Cr1's d orbitals hold 5.22 electrons, and dxy + dx²−y² − (dxz + dyz)/2 − dz² is +0.03, with z along the axis of Vzz; Cr2's d orbitals hold 5.19 electrons, and dxy + dx²−y² − (dxz + dyz)/2 − dz² is +0.02, with z along the axis of Vzz. These counts move charge from anions to cations, so they compare only between sites with like neighbours, and to about 0.03 electron. A positive imbalance makes Vzz more positive, but uneven p orbitals, which aren't counted, often outweigh it.", "At W and Mo, a coarser mesh of k-points may change the gradient by up to a quarter, or by 0.04 × 10²¹ V/m² where it is small.", "Where the asymmetry is near 1, Vzz's sign and axis say little.", "The remaining notes are on the crystal's structure and ground state.", "DFT often gives a metal weak moments that the real one lacks, so this one's may not be real."]}, "run_times": {"this_property": ["r²SCAN single point with electric field gradients, 2 runs (6 atoms, spin-polarised): 54 s (2,304 k-points) and 1.8 min (4,800 k-points) on 16 vCPUs (AMD EPYC).", "r²SCAN single point (6 atoms, 1,080 k-points, spin-polarised): 95 s on 4 vCPUs (AMD EPYC).", "Together these used 49 vCPU-minutes."]}}